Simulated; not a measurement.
{"molecule": "InCl3", "what": "The cross section and rate for the ionisation of indium trichloride by electrons, with its polarisability, in the gas", "formula": "Cl3In", "about": "Each species is calculated as one molecule in vacuum, in its lowest form found. Molecules are chosen to fill series, and some have never been made.", "series": ["The ions of MCl3, in the gas", "The ions of InCl2X, in the gas", "The ions of InX3, in the gas", "The ions of InCp₃₋ₙClₙ, in the gas", "The ions of InH₃₋ₙClₙ, in the gas", "The ions of InMe₃₋ₙClₙ, in the gas", "The ions of InEt₃₋ₙClₙ, in the gas", "The ions of InF₃₋ₙClₙ, in the gas", "The ions of InClₙ, in the gas", "The ions of InCl₃₋ₙBrₙ, in the gas", "The ions of InCl₃₋ₙIₙ, in the gas", "The ions of InCl₃₋ₙ(NH2)ₙ, in the gas", "The ions of InCl₃₋ₙ(NMe2)ₙ, in the gas", "The ions of InCl₃₋ₙ(NEtMe)ₙ, in the gas", "The ions of InCl₃₋ₙ(OH)ₙ, in the gas", "The ions of InCl₃₋ₙ(OMe)ₙ, in the gas", "The ions of InCl₃₋ₙ(OEt)ₙ, in the gas", "The ions of InCl₃₋ₙ(OiPr)ₙ, in the gas", "The ions of InCl₃₋ₙ(SMe)ₙ, in the gas"], "method": {"structure": "The lowest form found of the neutral, a singlet, from starts that the learned potential OrbMol-v2 proposed. It was relaxed in ωB97X-D3(BJ), in PySCF.", "cross_section": "The binary-encounter-Bethe (BEB) model of Kim and Rudd (Phys. Rev. A 50, 3954), a formula with no fitted constant, on the binding and kinetic energies of Hartree–Fock orbitals from PySCF 2.15.1. Those are in def2-TZVP. The level with the largest share (58%) of the orbital that ωB97X-D3(BJ)'s ion lacks is moved to ωB97M-V's vertical ionisation energy, as is any that lies above that, and the others keep Hartree–Fock's energies, which are often too deep. The rates depend strongly on those levels, so they're rougher than the peak. It's the total over all the ions that a collision gives, but leaves out excitation followed by autoionisation. Orbitals of like energies are listed together. Atoms beyond Ne have that basis uncontracted, and SBKJC core potentials, after Huo and Kim (Chem. Phys. Lett. 319, 576). Ionisation from those cores is left out.", "on_G₀W₀'s_levels": "The same sum, on ωB97X-D3(BJ)'s orbitals in that basis, with their binding energies from PySCF's G₀W₀ (density-fitted, by analytic continuation), and with no level moved. Each estimates a band of the photoelectron spectrum, without spin–orbit coupling, though beyond about 20 eV a real band often breaks up into satellites. Levels that DFT puts deeper than 40 eV only keep DFT's energies, and are marked so. A level's make-up is Löwdin's, in the free atoms' orbitals.", "dipole_and_polarisability": "ωB97M-V without its VV10 term, in PySCF, with all electrons in x2c-TZVPPall and diffuse functions. The polarisability is the electronic part alone, from the dipole in small static fields."}, "checks_against_measurements": ["On 13 measured peak cross sections of main-group molecules (etchants, CO2 and halides of Si, Ga, Ge and Sn), BEB on Hartree–Fock's levels is off by a mean of 1.54 Å² (20.6%), and it misses the limits that were set beforehand (20% in values, 50% in their differences, and 85% of those with the right sign). Its mean signed error is -9.8%, and its largest is 3.71 Å². Its differences between related molecules are 38% off, and 10 of the 11 that are clearly not zero have the right sign. On those 13, BEB on G₀W₀'s levels is off by 22.7%, and misses the limits too. On 7 more (alcohols, oxides of nitrogen and C2H2), which are too few to judge, the two are off by 12.5% and 20.6%, or 16.1% and 19.5% with a rough value for SiMe4.", "The rates, and the cross sections away from the peak, aren't checked.", "On 240 measured photoelectron bands up to 20 eV, of 50 small closed-shell molecules with no metal (matched in order), G₀W₀ is off by a mean of 0.24 eV (1.6%) and at most 1.0 eV, which passes the limit of 3% that was set beforehand. On 58 measured first bands of closed shells, many with heavy atoms, G₀W₀ is off by a mean of 0.15 eV (1.3%) and at most 0.5 eV, which passes the limit of 3% that was set beforehand. Radicals' aren't checked.", "On 16 measured polarisabilities (of hydrides, halides, three metallocenes and OsO4), ωB97M-V is off by a mean of 0.31 Å³ (3.6%), which passes the limit of 6% that was set beforehand, as do its trends. It had no case like this one, so this counts as unchecked."], "vertical_ionisation_energy_eV": {"ωB97M-V": 11.9, "PBE0-D3(BJ)": 11.4, "r²SCAN-D4": 11.07, "B2GP-PLYP-D3(BJ)": 11.87, "CCSD(T)": 11.93}, "Hartree–Fock_orbitals_[binding_eV,kinetic_eV,electrons]": [[12.8, 26.7, 4, "moved to the ionisation energy"], [12.9, 23.7, 6], [13.5, 21.3, 2], [14.1, 23.3, 4], [16.3, 22.2, 2], [28.8, 52.6, 6], [30.4, 122.8, 4], [31.2, 83.8, 6], [99.8, 89.6, 6], [147.1, 59.6, 2]], "BEB_cross_section_Å²": {"12 eV": 0.0175, "15 eV": 1.37, "20 eV": 4.51, "30 eV": 8.43, "50 eV": 11.7, "70 eV": 12.4, "100 eV": 12.1, "200 eV": 9.66, "500 eV": 5.76, "1000 eV": 3.52}, "its_peak": {"eV": 74, "Å²": 12.4}, "BEB_rate_coefficient_for_Maxwellian_electrons_m³_per_s": {"kT = 2 eV": {"value": 1.7e-16, "with_the_methods'_highest_and_lowest_ionisation_energies": [1.7e-16, 2.2e-16]}, "kT = 3 eV": {"value": 1.9e-15, "with_the_methods'_highest_and_lowest_ionisation_energies": [1.9e-15, 2.2e-15]}, "kT = 5 eV": {"value": 1.5e-14, "with_the_methods'_highest_and_lowest_ionisation_energies": [1.5e-14, 1.6e-14]}, "kT = 10 eV": {"value": 8.3e-14, "with_the_methods'_highest_and_lowest_ionisation_energies": [8.3e-14, 8.9e-14]}}, "on_G₀W₀'s_levels": {"G₀W₀_levels_[binding_eV,kinetic_eV,electrons,make-up]": [[12.1, 27.3, 4, "98% Cl 3p"], [12.2, 24.2, 6, "99% Cl 3p"], [12.7, 21.4, 2, "87% Cl 3p"], [13.4, 23.9, 4, "89% Cl 3p"], [15.5, 22.6, 2, "62% Cl 3p, 28% In 5s"], [24.6, 65.0, 4, "50% Cl 3s, 42% In 4d"], [25.2, 69.8, 2, "48% In 4d, 45% Cl 3s"], [26.7, 121.2, 4, "100% In 4d"], [26.9, 68.2, 6, "54% In 4d, 39% Cl 3s"], [87.3, 89.8, 6, "100% In 4p", "DFT's"], [130.5, 60.4, 2, "100% In 4s", "DFT's"]], "BEB_cross_section_Å²": {"15 eV": 1.81, "20 eV": 5.19, "30 eV": 9.44, "50 eV": 13.0, "70 eV": 13.6, "100 eV": 13.2, "200 eV": 10.5, "500 eV": 6.26, "1000 eV": 3.82}, "its_peak": {"eV": 72, "Å²": 13.6}, "BEB_rate_coefficient_for_Maxwellian_electrons_m³_per_s": {"kT = 2 eV": 2.2e-16, "kT = 3 eV": 2.3e-15, "kT = 5 eV": 1.7e-14, "kT = 10 eV": 9.4e-14}, "agreement": "Its first level, at 12.08 eV, is 1% above ωB97M-V's vertical ionisation energy without its spin–orbit shift. Its peak is 10% above that on Hartree–Fock's levels, and its rate at kT = 3 eV is 22% above theirs."}, "in_ωB97M-V": {"dipole_moment_D": 0.01, "mean_polarisability_Å³": 11.4}, "atoms_in_ωB97X-D3(BJ)_Å": "In 0.000 0.000 0.000; Cl 0.499 -2.224 0.138; Cl -2.043 0.665 -0.772; Cl 1.545 1.561 0.625", "run_times": ["ωB97X-D3(BJ) relaxations of a neutral species, with its vibrations, and its single points in four functionals and with spin–orbit coupling, and its ions at that structure, its Hartree–Fock orbitals and its dipole in small fields, in PySCF (4 atoms): 310 s on 4 vCPUs (AMD EPYC).", "ωB97X-D3(BJ) single points of a neutral and its cation, with the neutral's Hartree–Fock orbitals and G0W0 levels, in PySCF (4 atoms): 66 s on 4 vCPUs (Intel Xeon)."]}